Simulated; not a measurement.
{"formula": "CsPbPdCl6", "space_group": "C2", "property": "magnetic ground state among collinear orders", "method": {"name": "r²SCAN+rVV10", "program": "dft", "known_error": "On insulators without a U in our tests, it told rightly whether a magnet has a net moment or is an antiferromagnet in 124 of 135, missed measured ordered moments by 0.4 μB on average, and gave an order to 9 of 22 that really have none. Its competing phases and elements may have used any of our builds. Put on one zero, their energies agreed within 0.13 meV per atom in nine of ten, but about one magnetic run in fifty ended in another state."}, "notes": ["The moments are spins alone, and a site's is that within a sphere whose radius is about 0.4 of its atom's shortest bond.", "A label such as Cl3 counts that element's sites, in the structure's order.", "The values with spin–orbit coupling rest on a further run, with no atom moved and the spins started along c. All the others leave it out.", "Without a U, the gap in r²SCAN+rVV10 of a compound with moments on an open d shell can be several times too narrow."], "caution": "Some of these results are doubtful; see the notes after them.", "values": {"magnetic_order": "ferromagnetic", "kind_of_order_is_decided_in_this_method": false, "net_moment_μB_per_formula_unit": 1.0, "magnetisation_T": 0.04, "site_moments_μB": {"Pd": 0.53, "Cl3": 0.16}, "with_spin_orbit": {"sizes_of_spin_moments_μB": {"Pd": 0.53, "Cl": {"from": 0.01, "to": 0.16}}, "net_spin_moment_μB_per_formula_unit": 1.0}, "without_it_on_the_same_k_points": {"sizes_of_spin_moments_μB": {"Pd": 0.53, "Cl": {"from": 0.01, "to": 0.16}}, "net_spin_moment_μB_per_formula_unit": 1.0}, "list_of_orders": [{"order": "spins opposed in half of the Pd–Pd pairs at 6.35 Å and none at 7.73 Å", "energy_meV_per_magnetic_atom": -0.1}, {"order": "spins opposed in half of the Pd–Pd pairs at 6.35 Å and all at 7.73 Å", "energy_meV_per_magnetic_atom": -0.1}, {"order": "spins opposed in none of the Pd–Pd pairs at 6.35 Å and all at 7.73 Å", "energy_meV_per_magnetic_atom": 0.0}, {"order": "parallel spins", "energy_meV_per_magnetic_atom": 0}, {"order": "spins opposed in all of the Pd–Pd pairs at 6.35 Å and none at 7.73 Å", "energy_meV_per_magnetic_atom": 0.1}]}, "structure": {"cell": {"a": 7.355, "b": 10.352, "c": 7.73, "beta": 96.18}, "sites": [["Cs", "2a", 0, 0, 0], ["Pb", "2b", 0, 0.6901, 0.5], ["Pd", "2b", 0, 0.301, 0.5], ["Cl", "4c", 0.1647, 0.4594, 0.6624], ["Cl", "4c", 0.1723, 0.1449, 0.6637], ["Cl", "4c", 0.2789, 0.7951, 0.7497]], "relaxed_in": "r²SCAN+rVV10", "starting_structure": "a calculated one from the Alexandria database"}, "ground_state": {"method": "r²SCAN+rVV10", "program": "dft", "energy_above_hull_meV_per_atom": 121}, "notes_on_the_results": {"notes": ["By their coarse meshes of k-points, the list's energies can be several meV off.", "The lowest orders that were compared lie within 1 meV per magnetic atom of each other, so in this method the crystal would order only below about 10 K, if at all, unless other pairs of spins couple more strongly.", "The crystal's relaxation moved far from the starting structure.", "The magnetic order is undecided, since the lowest states are too close to rank with confidence. One of them has opposed spins and no net moment, and the values are for another.", "No state is clearly lower than this one, of those found from 11 collinear starts. The list's distances and energies, per Pd, are from rougher runs with fewer k-points, on the structure relaxed from parallel spins. With the full k-points, and relaxed only where that promised a gain, the best other state lies 0.1 meV per Pd lower. That is so slight that parallel spins are shown by convention. The list leaves out further states, from +0.1 up."]}}